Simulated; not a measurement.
{"formula": "TiOF2", "space_group": "C222_1", "property": "large polarons", "method": {"name": "r²SCAN+rVV10, by Fröhlich's model and Feynman's solution of it, from the band masses, the Born charges and the vibrations at Γ, with the response to a field in r²SCAN", "program": "dft", "known_error": "In our tests on six simple semiconductors and halides, the electrons' coupling lay within 20% of the value that follows from measurements in five (listed by Devreese, arXiv:cond-mat/0004497) and was half of it in CuCl (whose measured phonon we took from memory), and holes, edges of d or f bands and compounds of Pb, Bi or Po weren't tested."}, "notes": ["Masses are in electron masses, at the polar phonons' energy from each band edge, and α is the Fröhlich coupling. The model leaves out short-range forces, which can trap a carrier whatever its α.", "Here k is in the reciprocal vectors of the cell that is given.", "The remaining notes are on the crystal's structure and ground state.", "In a wide-gap oxide of Ti, V, Nb, Ta, Mo or W, the gap in r²SCAN+rVV10 is typically 0 to 15% below the measured edge of absorption, by our tests."], "caution": "The crystal's structure or ground state is in some doubt; see the notes after the results.", "values": {"electron_frohlich_coupling": null, "electron_polaron_binding_meV": null, "electron_polaron_mass_m_e": null, "hole_frohlich_coupling": null, "hole_polaron_binding_meV": null, "hole_polaron_mass_m_e": null, "mean_longitudinal_polar_phonon_meV": 84}, "structure": {"cell": {"a": 4.913, "b": 8.72, "c": 9.029}, "sites": [["Ti", "8c", 0.2228, 0.1548, 0.3774], ["O", "4a", 0.6933, 0, 0], ["O", "4b", 0, 0.6515, 0.25], ["F", "4b", 0, 0.0202, 0.25], ["F", "4b", 0, 0.2958, 0.25], ["F", "8c", 0.1315, 0.1848, 0.9941]], "relaxed_in": "r²SCAN+rVV10", "starting_structure": "a calculated one from the Materials Project"}, "ground_state": {"method": "r²SCAN+rVV10", "program": "dft", "energy_above_hull_meV_per_atom": 16, "magnetic_order": "none"}, "notes_on_the_results": {"notes": ["ε∞ is 3.69 and ε₀ is 22.8, and 1/ε∞ − 1/ε₀, as a mean over directions, is 0.217. The longitudinal polar modes that screen most lie between 37 and 126 meV. One mean stands for them only roughly.", "Electrons, at the zone-boundary point k = (0.5, 0.5, 0): the conductivity mass is 7.2, and α uses ⟨√m⟩² = 9.9. Summed over the polar modes, α is 8.97, and with a mean phonon of 84 meV the length √(ħ/2mω) is 2.1 Å. The polaron is bound by 957 meV, and its mass is 880. With the band's anisotropy, the coupling is taken to add to the polaron's mass as α = 10.16 would in a round band. By direction and band, the masses run from about 4.6 to 24 or more, so one mass stands for them only roughly. The polaron's binding and mass are unsure, since so strongly coupled a carrier may well trap itself and hop, which a large polaron's model doesn't describe. None of these numbers for the electrons counts as a value, since in r²SCAN+rVV10 another valley at the zone-boundary point k = (0.5, 0.5, 0), or a flat stretch of the band, lies within 0.05 eV of their edge, and the model leaves that out.", "Holes, at a point near k = (0.26, 0.97, 0): the conductivity mass is 6.8, and α uses ⟨√m⟩² = 8.4. Summed over the polar modes, α is 8.28, and with a mean phonon of 83 meV the length √(ħ/2mω) is 2.3 Å. The polaron is bound by 840 meV, and its mass is 1200. With the band's anisotropy, the coupling is taken to add to the polaron's mass as α = 10.99 would in a round band. By direction and band, the masses run from about 2.7 to 18 or more, so one mass stands for them only roughly. The polaron's binding and mass are unsure, since so strongly coupled a carrier may well trap itself and hop, which a large polaron's model doesn't describe. None of these numbers for the holes counts as a value, since in r²SCAN+rVV10 another valley at a point near k = (0, 0, 0.43), or a flat stretch of the band, lies within 0.05 eV of their edge, and the model leaves that out.", "The remaining notes are on the crystal's structure and ground state.", "The crystal's relaxation began in space group P2_1 with 16 atoms in the primitive cell, and ended within 0.03 Å of the higher symmetry of space group C222_1.", "The crystal's strongest bonds, judged by their lengths, formed layers before its relaxation, and now form a three-dimensional network.", "The crystal lies 16 meV per atom above another structure of this formula, one from our own calculations in space group P3_121."]}, "run_times": {"this_property": ["r²SCAN+rVV10 finite-difference Γ-point phonons with their ground state (16 atoms, 48 k-points): 1.9 min on 16 vCPUs (Intel Xeon).", "r²SCAN DFPT permittivity and Born charges with their ground state (16 atoms, 48 k-points, further k-points of its own for the field's response): 13 s on 16 vCPUs (Intel Xeon).", "r²SCAN+rVV10 single point with band energies, 4 runs (16 atoms, 48 k-points): from 6 s (bands at 32 k-points) to 62 s (bands at 197 k-points) on 16 vCPUs (Intel Xeon), summing to 92 s.", "r²SCAN+rVV10 single point with band energies, 4 runs (16 atoms, 48 k-points): from 14 s to 21 s (both of those: bands at 10 k-points) on 4 vCPUs (Intel Xeon), summing to 69 s.", "Together these used 63 vCPU-minutes."]}}